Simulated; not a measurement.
{"material": "amorphous Si₄₁B₃₄Li₂₅ oxide", "nominal_atomic_percent": {"B": 13.85, "Li": 10.18, "O": 59.27, "Si": 16.7}, "how_its_cells_were_made": "The learned potential PET-MAD-S 1.6 cooled 6 melts of about 100 atoms (starting temperature 3900 to 4400 K) at 110 to 120 K/ps, with its pressure corrected to DFT's, to 45% of their starting temperature, and then to 300 K in a few ps. VASP, in r²SCAN+rVV10 without spin, then relaxed each glass's atoms and volume at 0 K. Springs kept the hot anions from pairing. So fast a quench leaves more disorder than a real glass has, and the composition may really crystallise or unmix.", "cell": "Number 2 of 6. One cell's values scatter about the glass's.", "atoms_in_the_cell": {"B": 14, "Li": 10, "O": 60, "Si": 17}, "structure": {"method": "A learned potential's quench, last relaxed in r²SCAN+rVV10 by our DFT code.", "cubic_cell_side_angstrom": 10.779, "positions_angstrom": {"B": [[2.65, 7.87, 0.73], [8.45, 8.51, 1.15], [0.12, 7.92, 0.94], [2.58, 1.11, 9.55], [0.17, 7.18, 4.61], [10.14, 2.47, 4.6], [2.24, 6.11, 5.27], [10.2, 9.49, 3.72], [2.29, 9.39, 9.73], [6.72, 6.73, 1.54], [9.19, 2.51, 0.57], [6.35, 6.24, 9.99], [3.86, 4.26, 4.62], [5.87, 5.06, 7.92]], "Li": [[3.7, 1.88, 7.28], [3.49, 10.43, 1.26], [1.33, 1.33, 1.18], [8.2, 3.46, 6.69], [6.79, 3.87, 10.59], [6.71, 2.78, 1.97], [6.89, 9.05, 9.53], [2.06, 8.23, 6.75], [4.31, 7.67, 8.72], [3.6, 3.32, 1.75]], "O": [[5.7, 9.54, 2.57], [1.33, 4.47, 1.85], [10.64, 2.97, 8.52], [1.05, 4.76, 10.07], [2.4, 1.07, 4.91], [0.51, 10.31, 3.78], [7.58, 9.5, 0.69], [9.78, 8.73, 0.99], [3.6, 3.22, 3.65], [9.63, 4.73, 2.86], [5.99, 7.44, 9.61], [3.68, 3.69, 6.0], [10.33, 0.3, 8.31], [5.17, 2.92, 0.76], [7.38, 0.69, 4.98], [10.59, 1.47, 5.54], [2.14, 0.91, 8.14], [2.43, 3.68, 8.2], [9.19, 1.93, 3.62], [2.93, 5.39, 4.39], [10.42, 2.63, 1.27], [5.67, 6.93, 2.38], [8.11, 3.18, 0.87], [2.24, 5.85, 6.64], [5.99, 7.05, 5.75], [3.58, 8.48, 1.67], [3.01, 1.16, 2.28], [3.86, 8.18, 6.93], [10.76, 6.56, 0.8], [4.21, 8.18, 4.24], [6.58, 4.73, 6.78], [4.51, 5.31, 7.92], [6.35, 2.11, 9.38], [9.44, 3.61, 5.29], [10.27, 8.14, 3.94], [10.28, 6.07, 5.03], [7.25, 0.82, 2.32], [8.95, 9.99, 3.46], [1.76, 2.15, 10.2], [5.68, 9.69, 5.77], [5.23, 4.74, 4.46], [5.79, 1.35, 6.88], [1.05, 10.11, 6.31], [6.61, 5.82, 0.51], [8.31, 1.96, 7.8], [1.51, 7.26, 4.91], [1.33, 8.51, 0.99], [1.46, 9.23, 8.63], [0.5, 2.96, 3.81], [3.94, 1.52, 9.46], [9.27, 1.59, 10.3], [7.92, 7.38, 1.69], [2.44, 10.63, 10.33], [7.1, 10.43, 8.49], [4.86, 1.05, 4.37], [3.02, 8.31, 10.12], [2.63, 6.43, 0.76], [5.46, 0.28, 0.43], [6.54, 5.15, 9.1], [7.73, 5.47, 4.55]], "Si": [[6.31, 5.53, 5.32], [4.89, 8.28, 5.74], [1.25, 3.38, 9.27], [6.88, 1.14, 8.15], [9.63, 1.7, 8.75], [9.25, 4.98, 4.42], [0.99, 10.59, 7.85], [6.5, 10.42, 1.49], [1.28, 5.58, 0.67], [4.75, 8.22, 2.73], [5.19, 1.75, 10.46], [0.94, 0.42, 5.07], [0.03, 3.68, 2.46], [3.2, 4.65, 7.18], [5.87, 0.47, 5.49], [8.24, 0.66, 3.63], [3.44, 1.61, 3.76]]}}, "density": {"method": "The volume that VASP's r²SCAN+rVV10 gave after the learned potential's quench.", "known_error": "It was 4% from the measured density (root mean square) in 45 oxide glasses and dense films.", "g_per_cm3": 2.2}, "thermal_conductivity": {"method": "Calculated by the harmonic theory of Allen and Feldman, in r²SCAN+rVV10 without spin, by our plane-wave PAW DFT code. That relaxed the cell's atoms again at its volume, to 0.003 eV/Å, and found its force constants by perturbation theory, at 500 eV and Γ. They were interpolated to 4×4×4 wavevectors, with the long-ranged forces of the Born charges. A mode's diffusivity sums its couplings to the others by the heat flux, and we gave that sum's delta function a Gaussian's standard deviation of 1.6 meV, which is four spacings of the lower half of the modes. The modes have Bose–Einstein statistics, and the structure is frozen at every temperature. Anharmonicity, the long free paths of sound waves, any electrons' heat and a film's interfaces are left out.", "known_error": "It usually reads low, and it failed its check on films. For about 55 bulk oxide glasses at room temperature, it gave a median 0.8 of the measured value, and 0.65 to 1.1 for eight in ten. About a quarter of those were measured as diffusivities, which we multiplied by our own heat capacities. For 19 oxide and nitride films the median was 0.8 too, but that range was 0.5 to 1.6, and it predicted the changes between one laboratory's films no better than assuming none. In–Zn and In–Ga–Zn oxides read 0.45 to 0.75, and no oxide of Hf or Zr could be checked. Other temperatures are nearly unchecked, and the cold values can be much lower still, as Si₃N₄'s was at 100 K.", "at_300_k_w_per_m_k": 0.882, "along_x_y_and_z_at_300_k_w_per_m_k": [0.983, 0.889, 0.774], "by_temperature_w_per_m_k": {"100 K": 0.428, "150 K": 0.598, "200 K": 0.721, "250 K": 0.812, "300 K": 0.882, "400 K": 0.981, "500 K": 1.04, "600 K": 1.09}}, "dielectric_response": {"method": "Perturbation theory in r²SCAN+rVV10 by our DFT code, on a shifted 2×2×2 mesh, with the ions' part from the harmonic modes at Γ. One soft mode can dominate that part in a cell.", "known_error": "These weren't themselves checked against measurements. In 356 oxide cells both constants were a median 2% above those of a method in VASP, whose static constant erred by about 25% against measured oxides. That one was 1.6 to 1.8 times too high for five of nine films with much La or Zr, and only 0.4 to 0.6 of the four highest measured constants, those of Nb₂O₅, SrTa₂O₆, LaLuO₃ and a bismuth borate.", "electronic_dielectric_constant": 2.26, "static_dielectric_constant": 5.2, "mean_born_charges_e": {"B": 2.26, "Li": 1.07, "O": -1.6, "Si": 3.16}}, "run_times": ["r²SCAN+rVV10 relaxation, perturbation theory with a field and Allen–Feldman sums in our DFT code (101 atoms): 393 s on 16 vCPUs (AMD EPYC)."]}